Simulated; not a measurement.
{"formula": "Ba4Zn3Bi8", "space_group": "P-4m2", "property": "optical response and colour of a metal", "method": {"name": "r²SCAN+rVV10", "program": "dft", "known_error": "In our tests on 21 metals, its reflectance near 633 nm missed the measured one by 4 percentage points in the median, but by 19 to 28 in copper, TiN and AuAl₂, and in an earlier test by 38 in VN."}, "notes": ["The spectrum is that of independent particles, without local fields or spin–orbit coupling. The free electrons' damping isn't calculated, but taken as 0.1 eV. The transitions between bands are smeared by 0.1 eV, and their lifetimes, which would smooth peaks and dips, are left out.", "A reflectance is a flat surface's at normal incidence, and the colour is that of its mirror reflection in daylight. They and ε are means over polarisations. The film is free-standing and has that mean ε, and the sunlight is AM1.5G. The sphere is far smaller than the wavelength, and a value for a range is a mean over photon energy. The dip is the lowest clear local minimum from 390 to 750 nm, and its place is only rough.", "The lowest plasmon is taken as the first energy at which ε₁ rises through zero with an ε₂ under 2, or under 5 if that zero is sharp. The strongest peak of energy loss can lie far higher. Over 8 eV ε₁ often grazes zero, so the plasmon can be many eV wide, and another zero could have counted. Its energy hasn't been tested against measurement."], "values": {"unscreened_plasma_energy_of_free_electrons_eV": 4.19, "least_unscreened_plasma_energy_over_polarisations_eV": 0.5, "polarisation_of_plasmon_and_onset": "across c", "lowest_plasmon_eV": 11.41, "interband_onset_eV": null, "reflectance_percent": {"450 nm": 45, "550 nm": 34, "633 nm": 32, "650 nm": 32}, "permittivity_at_633_nm": {"ε1": 4.9, "ε2": 6.8}, "dip_in_reflectance": {"wavelength_nm": 600, "reflectance_percent": 31}, "interband_ε2": {"0.5 eV": 32, "0.75 eV": 8.6, "1 eV": 4.6, "1.25 eV": 3.8, "1.5 eV": 4.0, "2 eV": 6.7, "3 eV": 12, "5 eV": 7.2}, "colour_CIELAB": {"L*": 65, "a*": 2, "b*": -12, "C*": 12}, "sunlight_absorbed_by_an_opaque_piece_percent": 49, "daylight_through_a_10_nm_film_percent": 45, "width_of_hyperbolic_range_eV": 0.87, "absorption_of_a_small_sphere_in_water_um2_per_um3": {"400 to 700 nm": 15, "700 to 1350 nm": 10}, "mean_interband_ε2_from_800_to_2500_nm": 7.9}, "structure": {"cell": {"a": 4.636, "c": 23.23}, "sites": [["Ba", "2g", 0, 0.5, 0.1305], ["Ba", "2g", 0, 0.5, 0.6184], ["Zn", "1a", 0, 0, 0], ["Zn", "1b", 0.5, 0.5, 0], ["Zn", "1c", 0.5, 0.5, 0.5], ["Bi", "2e", 0, 0, 0.2546], ["Bi", "2f", 0.5, 0.5, 0.2548], ["Bi", "2g", 0, 0.5, 0.4387], ["Bi", "2g", 0, 0.5, 0.9293]], "relaxed_in": "r²SCAN+rVV10", "starting_structure": "a calculated one from the Alexandria database"}, "ground_state": {"method": "r²SCAN+rVV10", "program": "dft", "energy_above_hull_meV_per_atom": 65, "magnetic_order": "none"}, "notes_on_the_results": {"notes": ["The free electrons' plasma energy is 4.19 eV (5.1 across c and 0.5 along c). The plasmon is given for light polarised across c, where the crystal conducts best. That polarisation's ε₁ first rises through zero at 1.85 eV, but with an ε₂ of 5.8 that is too damped to count as a plasmon. The lowest zero that is sharp, or has little loss, is the plasmon at 11.41 eV.", "Up to 8 eV, the mean ε₂ of the transitions between bands has a local peak of 14 at 2.7 eV. For light polarised across c, the ε₂ of the transitions between bands is already over 1 at 0.3 eV, the lowest energy that is looked at, so no onset is given. A clear window, in which it stays under 1 just above the plasmon, is looked for only where the plasmon lies under 5 eV.", "At 633 nm, depending on the polarisation, it reflects 30% across c and 35% along c, a contrast of 5 points.", "Between 0.5 and 5 eV, a small sphere of it in water absorbs with its most prominent peak at 1.62 eV, where its cross-section for each volume is 25 μm² per μm³ and ε is −3.7 + 4.8i for the polarisation that absorbs most. By 5 eV that cross-section has risen further, to 76. The sphere's plasmon needs ε₁ near −3.5 and a small ε₂.", "From 0.71 eV to 1.58 eV the crystal is hyperbolic: ε₁ is negative for one polarisation and positive for another, and in both larger in size than ε₂. The loss matters least at 1.37 eV, where ε is −11 + 4.4i across c and 10 + 4.1i along c. Its lower end is set by the positive ε₁, and just beyond it ε is 9.3 + 9.3i along c. Its upper end is set by the negative ε₁, and just beyond it ε is −4.5 + 4.6i across c."]}, "run_times": {"this_property": ["r²SCAN+rVV10 single point with independent-particle optics (15 atoms, 128 k-points, 64-point k-mesh for the optics, 252 bands, k·p interpolation between the k-points): 5.4 min on 4 vCPUs (Intel Xeon)."]}}